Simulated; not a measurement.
{"formula": "C8H14O4", "space_group": "P1", "property": "band gap under pressure", "method": {"name": "r²SCAN+rVV10, from cells of slightly less and more volume with the shape and atoms relaxed, at 0 K", "program": "dft", "known_error": "In our tests of r²SCAN on nine mostly stiff crystals without moments, the gap's dE/d ln V was on average 1.0 eV from the measured one and its dE/dP 7 meV per GPa, though a soft crystal's error per GPa can be many times that."}, "notes": ["Its molecules, chains or layers are only weakly bound to one another, so the modulus, and any slope per GPa, is rough.", "The remaining notes are on the crystal's structure and ground state.", "In a crystal of molecules, the gap in r²SCAN+rVV10 was typically 35 to 45% narrower than by G₀W₀ in our tests."], "caution": "Some of these results are doubtful; see the notes after them.", "structure": {"cell": {"a": 5.622, "b": 6.106, "c": 6.42, "alpha": 93.11, "beta": 93.82, "gamma": 109.59}, "sites": [["C", "1a", 0, 0, 0], ["C", "1a", -0.0213, 0.8463, 0.1834], ["C", "1a", 0.1038, 0.2557, 0.0845], ["C", "1a", 0.2351, 0.899, 0.3076], ["C", "1a", 0.3637, 0.314, 0.2054], ["C", "1a", 0.3573, 0.1564, 0.3821], ["C", "1a", 0.6467, 0.7005, 0.7637], ["C", "1a", 0.7477, 0.9448, 0.8691], ["H", "1a", 0.1142, 0.3678, 0.9557], ["H", "1a", 0.1144, 0.8014, 0.8106], ["H", "1a", 0.2053, 0.1172, 0.6559], ["H", "1a", 0.2153, 0.7937, 0.4418], ["H", "1a", 0.3361, 0.4635, 0.6383], ["H", "1a", 0.3634, 0.8496, 0.2089], ["H", "1a", 0.4334, 0.4957, 0.2704], ["H", "1a", 0.5002, 0.2944, 0.0985], ["H", "1a", 0.5511, 0.1915, 0.4528], ["H", "1a", 0.6028, 0.9734, 0.9609], ["H", "1a", 0.7712, 0.0652, 0.7448], ["H", "1a", 0.8432, 0.8789, 0.2852], ["H", "1a", 0.9028, 0.6623, 0.1257], ["H", "1a", 0.9696, 0.2873, 0.1881], ["O", "1a", 0.1835, 0.9643, 0.867], ["O", "1a", 0.2123, 0.2177, 0.5383], ["O", "1a", 0.3999, 0.6288, 0.713], ["O", "1a", 0.7784, 0.5816, 0.7253]], "relaxed_in": "r²SCAN+rVV10", "starting_structure": "a measured one from the Crystallography Open Database"}, "values": {"gap_slope_with_pressure_meV_per_GPa": -57.5, "gap_slope_with_log_volume_eV": 0.68, "least_direct_gap_slope_with_log_volume_eV": 0.43, "hydrostatic_bulk_modulus_GPa": 11.9}, "ground_state": {"method": "r²SCAN+rVV10", "program": "dft", "energy_above_hull_meV_per_atom": 111, "band_gap_eV": 5.6, "magnetic_order": "none"}, "notes_on_the_results": {"notes": ["With 2% less and more volume (steps of 0.02 in ln V), and the shape and atoms relaxed, the pressure changes by +0.26 and −0.21 GPa, which is a bulk modulus of 11.9 GPa. Each 1% of volume changes a by 0.22%, b by 0.79% and c by −0.02%, and the angles too.", "The r²SCAN+rVV10 gap changes by −12 meV when squeezed and by +16 meV when stretched, so dE/d ln V is 0.68 eV and dE/dP is −57.5 meV per GPa.", "The least direct gap changes by −8 meV when squeezed and by +10 meV when stretched, so its dE/d ln V is 0.43 eV and its dE/dP is −35.9 meV per GPa.", "A slope of under 1 eV in the volume is within the method's error, so even its sign is unsure.", "The remaining notes are on the crystal's structure and ground state.", "Its volume ends 7% smaller than in the measured structure from which it began. The calculation leaves out thermal and zero-point expansion."]}, "run_times": {"this_property": ["r²SCAN+rVV10 relaxation in a fixed cell, 11 runs (26 atoms, 210 k-points): from 22 s (5 steps) to 2.5 min (8 steps) on 16 vCPUs, summing to 8.7 min.", "r²SCAN+rVV10 single point with band energies, 3 runs (26 atoms, 48 k-points, bands at 109 k-points): 11 to 26 s each on 16 vCPUs, summing to 48 s.", "Together these used 2.5 vCPU-hours."]}}